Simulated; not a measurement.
{"formula": "CuMgSnS4", "space_group": "Imma", "property": "Mössbauer parameters", "of": {"nucleus": "119Sn"}, "method": {"name": "r²SCAN", "program": "dft", "known_error": "In our tests its isomer shifts missed 27 measured ones by 0.12 mm/s on average, and its splittings were typically a quarter off, and too large for tin(II)."}, "notes": ["The parameters are for atoms at rest. Velocities are for the γ ray of 23.87 keV. The splitting has the sign of eQVzz, for the excited level's tabulated quadrupole moment Q of −132 mb (Stone, IAEA, INDC(NDS)-0833, 2021).", "The hyperfine field rests on the calculated magnetic order, leaves out its orbital and dipolar parts, and isn't given as a value. At Sb in Pd₂MnSb it was 15% too large (Phys. Rev. C 13, OSTI 7362589).", "The isomer shift is against CaSnO₃ or SnO₂, from the density at the nucleus by a straight line that is fitted to the measured shifts of 27 sites. How well it ranks similar crystals hasn't been tested.", "Spin–orbit coupling is left out, which can move the gradients at and beside Sn. In our tests it moved some heavy elements' by next to nothing, and Bi's in Bi₂Se₃ by over half.", "The gradients are those of the magnetic state, whose order, uneven filling of the orbitals or slight distortion can give a site a gradient or an asymmetry that the structure's symmetry forbids."], "caution": "The crystal's structure or ground state is in some doubt; see the notes after the results.", "values": {"sites": {"Sn": {"isomer_shift_mm_per_s": 1.23, "quadrupole_splitting_mm_per_s": 0.56, "Vzz_1e21_V_per_m2": -6.68, "asymmetry": 0.18, "Vzz_axis": "along c (towards a neighbouring S)", "contact_hyperfine_field_T": null}}}, "structure": {"cell": {"a": 7.249, "b": 7.438, "c": 10.311}, "sites": [["Cu", "4e", 0, 0.25, 0.639], ["Mg", "4c", 0.25, 0.25, 0.25], ["Sn", "4a", 0, 0, 0], ["S", "8h", 0, 0.0085, 0.2449], ["S", "8i", 0.2499, 0.25, 0.499]], "relaxed_in": "r²SCAN", "starting_structure": "a calculated one from the Alexandria database"}, "ground_state": {"method": "r²SCAN", "program": "dft", "energy_above_hull_meV_per_atom": 95, "magnetic_order": "antiferromagnetic", "kind_of_order_is_decided_in_this_method": false}, "notes_on_the_results": {"notes": ["At Sn the calculation gives a contact hyperfine field of zero.", "By Löwdin's projections, Sn's valence shell holds 1.19 s and 2.00 p electrons, of which the p orbital along the axis of Vzz holds 0.68 electrons, and the two across it 0.66 each on average. These counts move charge from anions to cations, so they compare only between sites with like neighbours, and to about 0.03 electron. In our tests an imbalance of under 0.2 electron followed the gradient poorly. In a few test crystals an s electron was worth about +3.6 mm/s of shift, and a p electron −0.4.", "The remaining notes are on the crystal's structure and ground state.", "The magnetic order is undecided, since the lowest states are too close to rank with confidence. Only some starts reach its moments, and DFT often gives such a metal moments that the real one lacks, so this one's may not be real."]}, "run_times": {"this_property": ["r²SCAN single point with electric field gradients, 2 runs (14 atoms, spin-polarised): 59 s (7×7×7 k-mesh) and 98 s (9×9×9 k-mesh) on 16 vCPUs (AMD EPYC).", "r²SCAN single point (14 atoms, 7×7×7 k-mesh, spin-polarised): 84 s on 16 vCPUs (AMD EPYC).", "Together these used 64 vCPU-minutes."]}}